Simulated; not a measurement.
{"formula": "CrCm2SbO7", "space_group": "Imma", "property": "magnetic ground state among collinear orders", "method": {"name": "r²SCAN+U (U = 1 eV on Cr)", "program": "dft", "known_error": "On oxides and halides with a U in our tests, it told rightly whether a magnet has a net moment or is an antiferromagnet in 158 of 184, missed measured ordered moments by 0.3 μB on average, and gave an order to 10 of 11 that really have none."}, "notes": ["The moments are spins alone, and a site's is that within a sphere whose radius is about 0.4 of its atom's shortest bond.", "A label such as Cm1 counts that element's sites, in the structure's order.", "The values with spin–orbit coupling rest on a further run, with no atom moved and the spins started along c. All the others leave it out.", "Nearly all the compounds of Cm from which the hull is built are copies of like elements' compounds, so a missing competing phase is likelier than usual.", "In our tests on oxides, the gap in r²SCAN with a U missed measured ones by 0.5 eV on average, and was about as often too wide as too narrow."], "caution": "Some of these results are doubtful; see the notes after them.", "values": {"magnetic_order": "ferrimagnetic", "kind_of_order_is_decided_in_this_method": true, "net_moment_μB_per_formula_unit": 3.0, "magnetisation_T": 0.25, "site_moments_μB": {"Cr": 2.51, "Cm1": [6.31, -6.31], "Cm2": [6.26, -6.26]}, "with_spin_orbit": {"sizes_of_spin_moments_μB": {"Cr": 2.51, "Cm": 6.1}, "net_spin_moment_μB_per_formula_unit": 3.0}, "without_it_on_the_same_k_points": {"sizes_of_spin_moments_μB": {"Cr": 2.51, "Cm": 6.28}, "net_spin_moment_μB_per_formula_unit": 3.0}, "list_of_orders": [{"order": "the ground state's order (spins opposed in half of the Cm1–Cr pairs at 3.67 Å, half of the Cm1–Cm2 pairs at 3.67 Å and none of the Cr–Cr pairs at 3.67 Å)", "energy_meV_per_magnetic_atom": -14.5}, {"order": "spins opposed in none of the Cm1–Cr pairs at 3.67 Å, all of the Cm1–Cm2 pairs at 3.67 Å and none of the Cr–Cr pairs at 3.67 Å", "energy_meV_per_magnetic_atom": -14.4}, {"order": "spins opposed in all of the Cm1–Cr pairs at 3.67 Å, all of the Cm1–Cm2 pairs at 3.67 Å and none of the Cr–Cr pairs at 3.67 Å", "energy_meV_per_magnetic_atom": -13.9}, {"order": "parallel spins", "energy_meV_per_magnetic_atom": 0}, {"order": "Cm opposed to Cr (spins opposed in all of the Cm1–Cr pairs at 3.67 Å, none of the Cm1–Cm2 pairs at 3.67 Å and none of the Cr–Cr pairs at 3.67 Å)", "energy_meV_per_magnetic_atom": 2.0}]}, "structure": {"cell": {"a": 7.341, "b": 7.38, "c": 10.346}, "sites": [["Cr", "4c", 0.25, 0.25, 0.25], ["Cm", "4a", 0, 0, 0], ["Cm", "4d", 0.25, 0.25, 0.75], ["Sb", "4b", 0, 0, 0.5], ["O", "4e", 0, 0.25, 0.166], ["O", "4e", 0, 0.25, 0.5765], ["O", "4e", 0, 0.25, 0.8728], ["O", "16j", 0.1993, 0.0427, 0.3746]], "relaxed_in": "r²SCAN+U (U = 1 eV on Cr)", "starting_structure": "a guess, made by putting other elements into another crystal's structure, with its cell estimated from like compounds, by learned potentials and a fit to DFT's volumes"}, "ground_state": {"method": "r²SCAN+U", "program": "dft", "energy_above_hull_meV_per_atom": 2}, "notes_on_the_results": {"notes": ["By their coarse meshes of k-points, the list's energies can be several meV off.", "Spins are opposed in half of the Cm1–Cm2 pairs at 3.67 Å and in half of the Cm1–Cr pairs at 3.67 Å.", "This is the lowest state found from 28 collinear starts. The list's distances and energies, per Cr or Cm atom, are from rougher runs with fewer k-points, on the structure relaxed from parallel spins. With the full k-points, and relaxed only where that promised a gain, this state lies 14.5 meV per Cr or Cm atom below parallel spins. Relaxing this order promised next to no gain, so its structure is the one to which the parallel start relaxed. In rougher runs, whose k-points may differ, another magnetic order lies only 2.6 meV per Cr or Cm atom above the one that is given, and has a gap in r²SCAN+U that is about 0.4 eV wider. The list leaves out further states, from −13.6 up."]}}